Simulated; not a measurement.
{"formula": "CsPb2Br5", "space_group": "I4/mcm", "property": "the elastic constants, and the bulk, shear and Young's moduli", "method": {"name": "small strains, starting from the crystal as relaxed in AM05", "program": "VASP 6.6.1", "run_in": "AM05", "as_run": ["VASP strained the relaxed crystal, in AM05."], "by_quantity": ["bulk modulus: AM05, Hill's mean"], "in_general": "The cell is strained slightly along each independent direction, its atoms are relaxed, and the elastic constants are read from the stresses, in the ground state's own method and magnetic order. The moduli are Hill's means for a dense polycrystal at 0 K. They say how a perfect crystal gives at first, and nothing of when it yields or breaks. Our DFT code, VASP or ABINIT gives the forces and stresses, and our own scripts fit the constants to them. Outside our DFT code they also relax the atoms, and they correct VASP's stress for its cutoff."}, "notes": ["VASP strained the relaxed crystal, in AM05."], "values": {"bulk_modulus_in_GPa": 12, "shear_modulus_in_GPa": 7, "Young's_modulus_in_GPa": 18}, "structure": {"cell": {"a": 8.46, "c": 16.004}, "sites": [["Cs", "4a", 0, 0, 0.25], ["Pb", "8h", 0.1669, 0.6669, 0], ["Br", "4c", 0, 0, 0], ["Br", "16l", 0.1531, 0.6531, 0.3779]], "relaxed_in": "AM05", "starting_structure": "a calculated one from the Materials Project"}, "notes_on_the_results": {"notes": ["Elastic constants in GPa (atoms relaxed under strains of about 1%, x along a and y in the plane of a and b): C₁₁ = 27.7, C₁₂ = 16.0, C₁₃ = 5.3, C₃₃ = 11.7, C₄₄ = 5.7, C₆₆ = 14.0.", "A polycrystal, by Hill's mean: bulk modulus 11.7 GPa, shear modulus 7.1 GPa, Young's modulus 17.8 GPa, Poisson's ratio 0.25."]}, "run_times": {"this_calculation": ["The learned potential PET-OMat, finite-difference Hessian to precondition DFT's relaxation, 5 runs (16 atoms): 11 to 12 s each on 4 vCPUs (Intel Xeon), summing to 57 s.", "VASP, AM05 relaxation in a fixed cell for the elastic constants, 5 runs (16 atoms, 32 k-points): from 2.2 min (2 steps) to 5.1 min (3 steps) on 32 vCPUs, summing to 19 min.", "Together these used 9.9 vCPU-hours."]}}